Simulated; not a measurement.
{"formula": "BaGd2ZnO5", "space_group": "Pnma", "property": "relaxed structure and ground state", "method": {"name": "r²SCAN+D3", "program": "dft", "in_general": "The crystal is relaxed with density functional theory in a plane-wave PAW code, using r²SCAN+D3, with spin. That is r²SCAN, a meta-GGA functional, with the D3(BJ) correction for dispersion forces. DFT starts from a learned potential's guess (PET-MAD or PET-OMat) where that lies near the starting structure, and from the starting structure too where the guess goes far. A few collinear magnetic orders are tried wherever a moment survives, and the relaxation keeps the starting symmetry unless such an order lowers it. All this is at 0 K, for perfectly ordered crystals, without zero-point energy, spin–orbit coupling or a Hubbard U. D3 adds an attraction between pairs of atoms, whose strength goes by their elements and their numbers of neighbours. It is used with Becke–Johnson damping and without its three-body term. D4 has one, but its pair terms differ too, since they depend on charges and have other fitted numbers. In the binding between layers, chains or molecules, that difference outweighed the triples in about half of 38 crystals that we compared. For some elements the pairs' strength can change abruptly with the number of neighbours, which put steps of up to 75 meV per atom in the energies of their measured crystals as we scaled the cells. Such steps turned up with Cr, Mn, Fe, Co, Ni, Ge, Mo, Tc, Ru, Pd, In, Sn, W, Re, Tl and Pb, though seldom with some of them."}, "values": {"volume_Å3_per_atom": 14.12, "density_g_per_cm3": 7.8, "formation_energy_eV_per_atom": -3.138, "band_gap_eV": 3.48, "least_direct_gap_eV": 3.48, "magnetic_order": "antiferromagnetic", "net_spin_moment_μB_per_formula_unit": 0.0, "largest_atomic_spin_moment_μB": 6.86}, "structure": {"cell": {"a": 12.423, "b": 5.749, "c": 7.118}, "sites": [["Ba", "4c", 0.0994, 0.25, 0.0767], ["Gd", "4c", 0.2073, 0.25, 0.6197], ["Gd", "4c", 0.4253, 0.25, 0.8991], ["Zn", "4c", 0.3494, 0.25, 0.3089], ["O", "4c", 0.4005, 0.25, 0.5704], ["O", "8d", 0.065, 0.5051, 0.6692], ["O", "8d", 0.2247, 0.0036, 0.3557]], "relaxed_in": "r²SCAN+D3", "starting_structure": "a measured one from the Crystallography Open Database", "before_relaxation": {"space_group": "Pnma", "cell": {"a": 12.497, "b": 5.776, "c": 7.16}, "sites": [["Ba", "4c", 0.0994, 0.25, 0.0758], ["Gd", "4c", 0.2075, 0.25, 0.6194], ["Gd", "4c", 0.4253, 0.25, 0.898], ["Zn", "4c", 0.351, 0.25, 0.3095], ["O", "4c", 0.3993, 0.25, 0.5745], ["O", "8d", 0.0684, 0.5058, 0.6685], ["O", "8d", 0.2219, 0.0032, 0.3558]]}}, "measured": ["Measured at an unlisted temperature: a = 12.497 Å, b = 5.776 Å and c = 7.160 Å (Nakamura et al., Journal of the Ceramic Society of Japan 126, 292, 2018; COD 1549362). The relaxed volume is 1.6% smaller. In the measured cell, the relaxed fractional coordinates put every atom within 0.05 Å of its measured place."], "notes_on_the_results": {"notes": ["Relaxed BaGd₂ZnO₅: space group Pnma, 36 atoms in the primitive cell, 14.12 Å³ per atom, 7.80 g/cm³", "Neighbours: Ba has 11 O at 2.68 to 3.28 Å and 1 Zn at 3.21 Å. Gd1 and Gd2 have 7 O at 2.32 to 2.43 Å and 1 Zn at 2.83 to 3.07 Å. Zn has 5 O (1 at 1.97, 2 at 2.03 and 2 at 2.13 Å) and 2 Gd at 2.83 and 3.07 Å [ZnO₅ square pyramid]. O1 has 1 Zn at 1.97 Å, 2 Gd at 2.36 and 2.43 Å and 3 Ba (1 at 2.68 and 2 at 2.87 Å). O2 and O3 have 1 Zn at 2.03 to 2.13 Å, 3 Gd at 2.32 to 2.39 Å and 2 Ba at 2.89 to 3.28 Å. The shortest Gd–Gd distance is 3.36 Å, Ba–Gd 3.52 Å and Ba–Ba 3.94 Å.", "Formation energy: −3.138 eV per atom, from bcc Ba (space group Im-3m), ferromagnetic hcp Gd (space group P6_3/mmc), hcp Zn (space group P6_3/mmc) and O₂ molecules.", "Magnetism: undecided, since the lowest states are too close to rank with confidence. One has a net moment of 3.5 μB per formula unit, and the results here are for another, which is antiferromagnetic, with no net moment. Spins are opposed in all of the Gd1–Gd2 pairs at 3.36 Å and in none at 3.51 Å. The spins form alternating (001) layers, 1.6 to 2.0 Å apart. The pairs that O bridges at over 140° are Gd–O–Gd at 4.70 Å (164°), all parallel. The moments within atomic spheres, whose radii are about 0.4 of each atom's shortest bond and so grow with it, are Gd1 ±6.86, Gd2 ±6.86 μB.", "This is the lowest state found from 52 collinear starts. On the structure relaxed from parallel spins, rougher runs with fewer k-points give the states these energies in meV per Gd, by the share of pairs that are opposed: this order (all of Gd1–Gd2 at 3.36 Å, none at 3.51 Å, none of Gd1–Gd1 at 4.70 Å and all of Gd1–Gd2 at 5.80 Å), −3.3; all of Gd1–Gd2 at 3.36 Å, all at 3.51 Å, none of Gd1–Gd1 at 4.70 Å and all of Gd1–Gd2 at 5.80 Å, −3.2; 3/4 of Gd1–Gd2 at 3.36 Å, 1/4 at 3.51 Å, half of Gd1–Gd1 at 4.70 Å and 3/4 of Gd1–Gd2 at 5.80 Å, −3.1; half of Gd1–Gd2 at 3.36 Å, half at 3.51 Å, all of Gd1–Gd1 at 4.70 Å and half of Gd1–Gd2 at 5.80 Å, −2.9; parallel, 0. With the full k-points, and relaxed only where that promised a gain, this state lies 3.3 meV per Gd below parallel spins. This order promised next to none, so its structure is the one to which the parallel start relaxed. The list leaves out further states, from −3.1 up.", "Band gap (r²SCAN+D3): 3.48 eV, direct, at Γ."]}, "run_times": {"this_calculation": ["The learned potential PET-OMat, first guess at the structure, which DFT may not use (36 atoms): 7 s on 4 vCPUs (AMD EPYC).", "r²SCAN+D3 single point, 12 runs (36 atoms, spin-polarised): from 28 s (18 k-points, light settings) to 74 s (16 k-points) on 4 vCPUs (AMD EPYC), summing to 9.6 min.", "r²SCAN+D3 single point, 45 runs (spin-polarised): from 10 s (36 atoms, 18 k-points, light settings) to 1.7 min (36 atoms, 80 k-points) on 16 vCPUs, summing to 15 min.", "r²SCAN+D3 relaxation (36 atoms, 16 k-points, spin-polarised, 5 steps): 25 s on 16 vCPUs (AMD EPYC).", "r²SCAN+D3 single point with band energies, 4 runs (36 atoms, 80 k-points, spin-polarised): from 68 s (bands at 6 k-points) to 2.0 min (bands at 58 k-points) on 16 vCPUs, summing to 5.7 min.", "s-dftd3, D3 dispersion energies at several volumes (36 atoms): 1 s on 4 vCPUs (AMD EPYC).", "Together these used 6.3 vCPU-hours."]}}